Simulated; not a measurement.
{"formula": "Ag5BiS6", "space_group": "C2/m", "property": "Bader charges", "method": {"name": "r²SCAN, with Bader's analysis of the density", "program": "our DFT code", "known_error": "In our tests on over 100 crystals, our DFT code's and VASP's mean charges of an element differed by 0.01 e in the median, and by about 0.3 e at most, in perchlorates, where our DFT code's match a calculation with all the electrons."}, "notes": ["A Bader charge is not an oxidation state: in a salt it's usually smaller, and in an alloy it also counts how the atoms share the space.", "Our own script averages the atoms' charges, and gives any maximum of the density on a bond between two like atoms of a non-metal or metalloid to those atoms.", "Electrons between the atoms, as in an electride, count as an atom's unless the density has a maximum there.", "The values leave out spin–orbit coupling."], "structure": {"cell": {"a": 6.978, "b": 11.11, "c": 6.906, "beta": 114.39}, "sites": [["Ag", "2a", 0, 0, 0], ["Ag", "4g", 0, 0.3326, 0], ["Ag", "4h", 0, 0.1606, 0.5], ["Bi", "2d", 0, 0.5, 0.5], ["S", "4i", 0.2932, 0, 0.7674], ["S", "8j", 0.1875, 0.1652, 0.2565]], "relaxed_in": "r²SCAN", "starting_structure": "a calculated one from the Alexandria database"}, "values": {"mean_charges_e": {"Ag": 0.54, "Bi": 1.36, "S": -0.68}, "mean_basin_volumes_Å3": {"Ag": 18.0, "Bi": 21.2, "S": 22.1}}, "ground_state": {"method": "r²SCAN", "program": "our DFT code", "energy_above_hull_meV_per_atom": 70, "magnetic_order": "none"}, "run_times": {"this_property": ["Our DFT code, r²SCAN single point with Bader charges (12 atoms, 360 k-points): 36 s on 16 vCPUs (Intel Xeon)."]}}